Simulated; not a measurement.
{"formula": "Ti2NbRu", "space_group": "P4/mmm", "property": "plasma frequency and Fermi velocity", "method": {"name": "r²SCAN", "program": "The DFT code and BoltzTraP2 26.3.1", "known_error": "In our tests on 28 metals, its plasma frequencies missed the measured ones by 13% in the median and were mostly too high, most of all in the magnets Fe and FeSn, at 1.7 and 2.6 times the measured."}, "notes": ["BoltzTraP2 interpolated the bands from 288 irreducible k-points. The sums over the Fermi surface are at 300 K, without spin–orbit coupling. The plasma frequency is Drude's, unscreened. All electrons are taken to have one mean free path λ, which isn't calculated. Correlations that make electrons heavier are left out."], "structure": {"cell": {"a": 3.073, "c": 6.756}, "sites": [["Ti", "2g", 0, 0, 0.2759], ["Nb", "1c", 0.5, 0.5, 0], ["Ru", "1d", 0.5, 0.5, 0.5]], "relaxed_in": "r²SCAN", "starting_structure": "a calculated one from the Alexandria database"}, "values": {"plasma_frequency_eV": 5.0, "rms_fermi_velocity_1e5_m_per_s": 4.32, "resistivity_times_mean_free_path_1e-16_ohm_m2": 9.08, "lowest_plasma_frequency_eV": 3.44, "highest_plasma_frequency_eV": 5.62, "resistivity_times_mean_free_path_along_best_axis_1e-16_ohm_m2": 7.04, "resistivity_times_mean_free_path_along_worst_axis_1e-16_ohm_m2": 21.7}, "ground_state": {"method": "r²SCAN", "program": "dft", "energy_above_hull_meV_per_atom": 37, "magnetic_order": "none"}, "notes_on_the_results": {"notes": ["The plasma frequency is 5.62 eV in the ab plane and 3.44 along c, with a root mean square of 5.00. On their own k-mesh, these sums have 0.82 states per eV and atom at the Fermi level.", "The resistivity times λ is 7.04 × 10⁻¹⁶ Ω m² in the ab plane and 21.7 along c, with a harmonic mean of 9.08."]}, "run_times": {"this_property": ["r²SCAN single point with band energies, 3 runs (4 atoms, 648 k-points): from 9 s (bands at 288 k-points) to 14 s (bands at 320 k-points) on 4 vCPUs (AMD EPYC), summing to 33 s.", "BoltzTraP2, band interpolation and Boltzmann transport, 2 runs (4 atoms, 4 bands): 4 s (126 irreducible k-points) and 5 s (288 irreducible k-points) on 4 vCPUs (AMD EPYC).", "Together these used 2.8 vCPU-minutes."]}}